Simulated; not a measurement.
{"formula": "RbK2H3", "space_group": "P-3m1", "property": "band gap", "method": {"name": "HSE06, without phonons or spin–orbit coupling, but for the values that name the coupling", "program": "dft", "known_error": "In our tests on crystals other than halides to which it gave 4 to 6 eV, HSE06 missed 14 measured band gaps by 0.4 eV on average, nearly always too narrow, and 28 edges of absorption by as much, either way."}, "structure": {"cell": {"a": 4.079, "c": 10.022}, "sites": [["Rb", "1a", 0, 0, 0], ["K", "2d", "1/3", "2/3", 0.3387], ["H", "1b", 0, 0, 0.5], ["H", "2d", "1/3", "2/3", 0.822]], "relaxed_in": "r²SCAN", "starting_structure": "a calculated one from the Open Quantum Materials Database"}, "values": {"band_gap_eV": 4.23, "gap_type": "direct", "valence_top_at": "A", "conduction_bottom_at": "A", "least_direct_gap_eV": 4.23, "band_gap_with_spin_orbit_eV": 4.23}, "ground_state": {"method": "r²SCAN", "program": "dft", "energy_above_hull_meV_per_atom": 4, "band_gap_eV": 3.63, "magnetic_order": "none"}, "notes_on_the_results": {"notes": ["Spin–orbit coupling doesn't change the gap in r²SCAN on this structure, and so is taken not to change HSE06's."]}, "run_times": {"this_property": ["HSE06 single point with band energies (6 atoms, 50 k-points, bands at 4 k-points): 10 s on 16 vCPUs (Intel Xeon).", "r²SCAN+SOC single point with band energies (6 atoms, 72 k-points, with a search for the band edges over many further k-points): 8 s on 16 vCPUs (Intel Xeon).", "Together these used 4.8 vCPU-minutes.", "Of these, the runs added for a study of the band edges with spin–orbit coupling (methods run: r²SCAN+SOC) used 2.1 vCPU-minutes.", "A calculation may also rest on runs that weren't added for it."]}}